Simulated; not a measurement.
{"formula": "BaSm2CuO5", "space_group": "Pnma", "property": "the electronic and static permittivities, Born charges and optical vibrations at Γ", "method": {"name": "the dielectric response, starting from the crystal as relaxed in r²SCAN0", "program": "our DFT code", "run_in": "r²SCAN, with HSE06's ε∞", "as_run": ["A magnet's response isn't set up here in r²SCAN0, so the crystal was relaxed again in r²SCAN. Its cell is then 1.2% larger, and its gap on the k-mesh is 1.57 eV."], "in_general": "Perturbation theory gives the electronic permittivity and, except in most magnets, the Born charges. Where it can't take the ground state's functional, another stands in. Harmonic vibrations give the ions' part. Against measurements, r²SCAN's electronic permittivity was typically 5% off (HSE06's 2%), at worst 31% high or 66% low, and the top frequency 3%. Across 120 crystals, r²SCAN's static permittivity was typically 4% off below 20, and 21% above. Our DFT code gives the electrons' response and force constants. A repeat uses VASP. Our own scripts take slopes where runs give only forces or Berry phases, impose symmetry and sum rules, find the modes, and apply Gonze and Lee's formulas.", "caveats": ["Our PAW files hold the 4f electrons of Sm in the core, as those of a trivalent ion, so its 4f moments and levels are left out unless a method treats that shell by name."]}, "notes": ["A magnet's response isn't set up here in r²SCAN0, so the crystal was relaxed again in r²SCAN. Its cell is then 1.2% larger, and its gap on the k-mesh is 1.57 eV."], "caution": "Some of these results are doubtful; see the notes after them.", "structure": {"cell": {"a": 12.333, "b": 5.735, "c": 7.254}, "sites": [["Ba", "4c", 0.0939, 0.25, 0.0687], ["Sm", "4c", 0.2113, 0.25, 0.6141], ["Sm", "4c", 0.4258, 0.25, 0.8948], ["Cu", "4c", 0.3401, 0.25, 0.2858], ["O", "4c", 0.4017, 0.25, 0.5739], ["O", "8d", 0.0677, 0.5115, 0.6684], ["O", "8d", 0.2279, 0.0084, 0.35]], "relaxed_in": "r²SCAN0", "starting_structure": "a measured one from the Crystallography Open Database"}, "values": {"electronic_permittivity": "4.31 (in HSE06, on the structure from r²SCAN)", "static_permittivity": 19.0, "refractive_index": "2.077 (in HSE06, on the structure from r²SCAN)", "birefringence": "0.065 (in HSE06, on the structure from r²SCAN)", "lowest_optical_vibration_at_Γ_in_cm⁻¹": "58 (in r²SCAN)", "highest_vibration_at_Γ_without_the_longitudinal_shift_in_cm⁻¹": "593 (in r²SCAN)", "highest_vibration_at_Γ_with_the_longitudinal_shift_in_cm⁻¹": 601}, "notes_on_the_results": {"notes": ["Our DFT code calculated the vibrations at Γ and the Born charges in r²SCAN, from the forces and the Berry phases with atoms moved, for the relaxed crystal, in its magnetic order. Perturbation theory here doesn't take that functional with spin, so the electronic permittivity is HSE06's, on the same structure. The field's k-mesh was a little too coarse. So the response is corrected by half of the change that PBEsol+U shows from that mesh to a converged one, since HSE06's electronic permittivity changed by about that share in our tests. Uncorrected, its mean is 4.29. In our tests HSE06's electronic permittivity was 5% below the measured one in MnO, and 7 to 25% below PBEsol+U's in four oxides.", "Electronic permittivity ε∞, with the ions held: 4.42 along a, 4.36 along b and 4.16 along c, with a mean of 4.31. Well below the gap and above the vibrations, the mean gives a refractive index of 2.077, and the birefringence is 0.065.", "Born charges in e, as means over directions, with their range over an element's sites: Ba +2.79, Sm +3.80 to +4.16, Cu +1.65, O −2.66 to −2.41.", "Static permittivity, with the ions free and the cell held: 17.4 along a, 19.9 along b and 19.8 along c, with a mean of 19.0. Of the 14.7 that the ions add to the mean, 1.77 comes from the vibration at 82 cm⁻¹ (kinetic energy 62% Ba and 23% O), 1.69 from that at 261 cm⁻¹ (55% O, 27% Sm and 16% Cu) and 1.48 from that at 199 cm⁻¹ (48% O, 27% Cu and 25% Sm). The polar vibrations' mean frequency, weighted by what each adds and taken over inverse squares, is 138 cm⁻¹.", "Optical vibrations at Γ, without the longitudinal shift, run from 58 to 593 cm⁻¹, and number 105. The lowest one's kinetic energy is 70% Ba and 23% Sm, and the highest one's 100% O. With the field that a long polar wave brings, the highest frequency in any direction is 601 cm⁻¹.", "For comparison, the crystal was relaxed again and calculated wholly in PBEsol, with a U of 7 eV on Cu. Its volume there is 1.7% smaller. That gives a mean electronic permittivity of 5.37 and a static one of 21.6, with the lowest vibration at 55 cm⁻¹."], "on_the_method": {"caveats": ["Our DFT code calculated the vibrations at Γ and the Born charges in r²SCAN, from the forces and the Berry phases with atoms moved, for the relaxed crystal, in its magnetic order. Perturbation theory here doesn't take that functional with spin, so the electronic permittivity is HSE06's, on the same structure. The field's k-mesh was a little too coarse. So the response is corrected by half of the change that PBEsol+U shows from that mesh to a converged one, since HSE06's electronic permittivity changed by about that share in our tests. Uncorrected, its mean is 4.29. In our tests HSE06's electronic permittivity was 5% below the measured one in MnO, and 7 to 25% below PBEsol+U's in four oxides."]}}, "run_times": {"this_calculation": ["Our DFT code, r²SCAN single point (36 atoms, 16 k-points, spin-polarised): 43 s on 4 vCPUs (AMD EPYC).", "Our DFT code, r²SCAN single point (36 atoms, 105 k-points, spin-polarised): 60 s on 16 vCPUs (AMD EPYC).", "Our DFT code, r²SCAN relaxation (36 atoms, 16 k-points, spin-polarised, 6 steps): 59 s on 16 vCPUs (Intel Xeon).", "Our DFT code, r²SCAN single point with band energies, 3 runs (36 atoms, 105 k-points, spin-polarised): from 80 s (bands at 29 k-points) to 2.9 min (bands at 60 k-points) on 16 vCPUs, summing to 5.8 min.", "Our DFT code, r²SCAN finite-difference Γ-point phonons with their ground state (36 atoms, 36 k-points, spin-polarised): 65 min on 16 vCPUs (AMD EPYC).", "Our DFT code, r²SCAN single point with Berry-phase polarisation, 33 runs (36 atoms, 60 k-points, spin-polarised): 2.7 to 12 min each on 16 vCPUs, summing to 3.0 h.", "Our DFT code, HSE06 single point (36 atoms, 12 k-points, spin-polarised): 21 min on 16 vCPUs (Intel Xeon).", "Our DFT code, HSE06 DFPT permittivity and Born charges with their ground state (36 atoms, 12 k-points, spin-polarised): 50 min on 32 vCPUs (AMD EPYC).", "Our DFT code, PBEsol+U single point, 2 runs (36 atoms, 16 k-points, spin-polarised): 56 to 59 s each on 4 vCPUs (AMD EPYC).", "Our DFT code, PBEsol+U single point, 2 runs (36 atoms, 105 k-points, spin-polarised): 2.2 to 2.4 min each on 16 vCPUs (Intel Xeon).", "Our DFT code, PBEsol+U search for the lowest filling of the orbitals (36 atoms, 6 k-points, spin-polarised, light settings): 27 s on 4 vCPUs (AMD EPYC).", "Our DFT code, PBEsol+U single point with band energies, 6 runs (36 atoms, 105 k-points, spin-polarised): from 61 s (bands at 10 k-points) to 5.3 min (bands at 62 k-points) on 16 vCPUs, summing to 17 min.", "Our DFT code, PBEsol+U DFPT permittivity and Born charges with their ground state, 2 runs (36 atoms, spin-polarised): 4.5 min (12 k-points) and 13 min (36 k-points, 144-point k-mesh for the field's response in a reduced basis) on 16 vCPUs (AMD EPYC).", "Our DFT code, PBEsol+U relaxation (36 atoms, 16 k-points, spin-polarised, 7 steps): 2.8 min on 16 vCPUs (AMD EPYC).", "Our DFT code, PBEsol+U DFPT Γ-point phonons, permittivity and Born charges with their ground state (36 atoms, 36 k-points, 144-point k-mesh for the field's response in a reduced basis, spin-polarised): 2.3 h on 16 vCPUs (AMD EPYC).", "Together these used 149 vCPU-hours."]}}